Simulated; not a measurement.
{"formula": "CuI", "space_group": "P-3m1", "property": "surface energy and band edges", "of": {"face": "(1 0 -1 0)", "termination": "CuI, with CuI at 1.18 Å beneath it as cut"}, "method": {"name": "r²SCAN+rVV10 on a slab, with HSE06 for the band edges that are marked so", "program": "dft", "known_error": "In our tests on ten faces, ionisation energies were on average 0.4 eV off in HSE06 and 0.8 in r²SCAN, and up to 1.1 and 1.7 too low (MgO), and seven faces' affinities 0.3 and 0.4 eV off on average, and up to 0.9 and 1.2; the surface energy is untested."}, "notes": ["The band edges are the crystal's own, and leave out the face's states in the gap.", "Layers, chains or molecules can stay where the learned potential left them, with forces under the limit, so the outer atoms' moves are unsure.", "The cut breaks 6.8 Cu–I (2.67 Å) bonds per nm², besides 3.4 Cu–Cu (2.72 Å) contacts, for the two new faces together.", "The slab is bare and stoichiometric. A learned potential (PET-OMat) chose its cut and starting positions, from which r²SCAN+rVV10 relaxed it, with its middle held. A reconstruction may have been missed.", "The remaining notes are on the crystal's structure and ground state.", "r²SCAN binds monovalent Cu in halides too weakly against divalent Cu and the metal, by 0.3 to 0.5 eV for each Cu atom in our tests against measurement. So it makes the real CuCl, CuBr and CuI unstable, and halides with less Cu too stable.", "r²SCAN+rVV10 puts Cu's and Ag's filled d levels too high, so such a compound's gap is typically 1 to 2 eV too narrow, and can close.", "With spin–orbit coupling a gap in r²SCAN+rVV10 is usually too narrow, so it needn't be nearer the real one than the gap without."], "caution": "Some of these results are doubtful; see the notes after them.", "structure": {"cell": {"a": 4.095, "c": 7.211}, "sites": [["Cu", "2d", "1/3", "2/3", 0.0927], ["I", "2d", "1/3", "2/3", 0.7356]], "relaxed_in": "r²SCAN+rVV10", "starting_structure": "a calculated one from the Open Quantum Materials Database", "slab": {"atoms": 28, "thickness_A": 24.8, "surface_cell": {"a": 4.1, "b": 7.21, "gamma": 90.0}}}, "values": {"surface_energy_J_per_m2": 0.2, "ionisation_energy_eV": 5.39, "electron_affinity_eV": 3.3, "ionisation_energy_hse06_eV": 6.0, "electron_affinity_hse06_eV": 3.05, "gap_at_face_eV": 1.61, "filled_surface_states_above_valence_top_eV": 0.26, "empty_surface_states_below_conduction_bottom_eV": 0.22, "tensile_surface_stress_averaged_over_directions_N_per_m": -0.1, "outer_atoms_move_out_from_slab_middle_A": {"Cu": -1.23, "I": 0.15}}, "measured": ["Measured on CuI (F-43m): electron affinity 3 eV.", "Measured on CuI (F-43m): ionisation energy 6 eV (photoemission threshold).", "Measured on CuI (F-43m): ionisation energy 5.2 eV."], "ground_state": {"method": "r²SCAN+rVV10", "program": "dft", "energy_above_hull_meV_per_atom": 13, "magnetic_order": "none"}, "notes_on_the_results": {"notes": ["Relaxing moves Cu atoms by up to 1.2 Å, so the values are of a face that has rearranged, and may no longer end as it was cut.", "The values leave out spin–orbit coupling, which takes the crystal's gap from 2.09 to 1.86 eV, and can move both band edges."]}, "run_times": {"this_property": ["The learned potential PET-OMat, first guess at the structure, which DFT may not use (4 atoms): 8 s on 4 vCPUs (AMD EPYC).", "The learned potential PET-OMat, screening and relaxations of candidate slabs, 3 runs (at most 128 atoms): from 48 s (1 face) to 2.0 min (12 faces) on 16 vCPUs, summing to 3.9 min.", "r²SCAN+rVV10 relaxation in a fixed cell, 2 runs (16 k-points, cell with vacuum): 10 s (8 atoms, 4 steps) and 10 s (12 atoms, 2 steps) on 4 vCPUs.", "r²SCAN+rVV10 relaxation in a fixed cell, 4 runs (cell with vacuum): from 20 s (28 atoms, 12 k-points, 5 steps) to 26 s (20 atoms, 8 k-points, 8 steps) on 16 vCPUs (AMD EPYC), summing to 92 s.", "r²SCAN+rVV10 single point, 9 runs: from 5 s (4 atoms, 100 k-points) to 34 s (20 atoms, 15 k-points, cell with vacuum) on 4 vCPUs, summing to 2.0 min.", "r²SCAN+rVV10 single point, 3 runs (15 k-points, cell with vacuum): from 13 s to 19 s (both of those: 28 atoms) on 16 vCPUs (AMD EPYC), summing to 46 s.", "r²SCAN+rVV10 single point with band energies, 3 runs: from 6 s (4 atoms, 144 k-points, bands at 1 k-point) to 31 s (12 atoms, 25 k-points, bands at 16 k-points, cell with vacuum) on 4 vCPUs, summing to 43 s.", "r²SCAN+rVV10 single point with band energies, 2 runs (28 atoms, 15 k-points, cell with vacuum): 33 s (bands at 26 k-points) and 43 s (bands at 35 k-points) on 16 vCPUs (AMD EPYC).", "HSE06 single point with band energies (4 atoms, 144 k-points, bands at 1 k-point): 17 s on 16 vCPUs (AMD EPYC).", "HSE06 single point, 3 runs (cell with vacuum): from 8 s (8 atoms, 9 k-points) to 33 s (20 atoms, 6 k-points) on 16 vCPUs (AMD EPYC), summing to 67 s.", "Together these used 2.6 vCPU-hours.", "These runs were for 3 cuts of its faces together."]}}